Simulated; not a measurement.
{"formula": "CsV3[BP2O8(OH)2]2·2H2O", "space_group": "C2/m", "property": "infrared spectrum", "method": {"name": "r²SCAN+U (U = 1 eV on V), from the harmonic vibrations at Γ and the Born charges, with those charges from Berry phases, and with the electronic permittivity in HSE06", "program": "dft", "known_error": "In our tests of r²SCAN on 200 measured infrared and Raman lines of 41 crystals, half of the frequencies were within 1.6% and nine in ten within 7%, soft ones worst, but no intensity was compared with a measurement; none of those tests was on a magnet."}, "notes": ["In our tests HSE06's electronic permittivity was 5% below the measured one in MnO, and 7 to 25% below PBEsol+U's in four oxides.", "By symmetry, the optical modes are 27Ag + 27Bg, seen in Raman spectra alone; and 30Au + 33Bu, seen in infrared spectra alone.", "Only a few kinds of bond are examined in naming a mode's motion, so it may also stretch others.", "The lines are at their harmonic, transverse frequencies. Stability away from Γ wasn't calculated. Intensities are areas, averaged over directions and for a mole of the formula as it's written. A relative one has the largest as 100, and is null where symmetry forbids the line. Brackets give the direction of the field that is absorbed. Only the main shares of the kinetic energy are given.", "The remaining notes are on the crystal's structure and ground state.", "In our tests on oxides, the gap in r²SCAN with a U missed measured ones by 0.5 eV on average, and was about as often too wide as too narrow.", "r²SCAN+U can choose the wrong magnetic order, or give one to a crystal that really has none."], "caution": "Some of these results are doubtful; see the notes after them.", "structure": {"cell": {"a": 9.56, "b": 18.523, "c": 5.04, "beta": 110.51}, "sites": [["Cs", "2a", 0, 0, 0], ["V", "2d", 0, 0.5, 0.5], ["V", "4e", 0.25, 0.25, 0], ["H", "8j", 0.0281, 0.248, 0.2559], ["H", "8j", 0.1389, 0.459, 0.0315], ["B", "4h", 0, 0.1652, 0.5], ["P", "8j", 0.2143, 0.3605, 0.4793], ["O", "4i", 0.3492, 0, 0.0817], ["O", "8j", 0.0509, 0.2117, 0.7528], ["O", "8j", 0.117, 0.4275, 0.3742], ["O", "8j", 0.1238, 0.1174, 0.5049], ["O", "8j", 0.16, 0.2992, 0.2645], ["O", "8j", 0.2162, 0.3398, 0.7729]], "relaxed_in": "r²SCAN+U (U = 1 eV on V)", "starting_structure": "a calculated one from the Materials Project"}, "values": {"infrared_active_lines": 63, "strongest_line_cm-1": 3001, "its_intensity_km_per_mol": 7357, "total_intensity_km_per_mol": 43869, "highest_polar_longitudinal_frequency_cm-1": 3515, "lines": [{"frequency_cm-1": 37, "symmetry": "Bu (⊥ b)", "relative_intensity": 0, "raman_active": false, "kinetic_energy": "Cs 82%"}, {"frequency_cm-1": 43, "symmetry": "Au (∥ b)", "relative_intensity": 0, "raman_active": false, "kinetic_energy": "Cs 81%"}, {"frequency_cm-1": 58, "symmetry": "Bu (⊥ b)", "relative_intensity": 0, "raman_active": false, "kinetic_energy": "Cs 81%"}, {"frequency_cm-1": 106, "symmetry": "Bg", "relative_intensity": null, "raman_active": true, "kinetic_energy": "O 84%"}, {"frequency_cm-1": 109, "symmetry": "Au (∥ b)", "relative_intensity": 0, "raman_active": false, "kinetic_energy": "O 55%, V 23%, P 18%"}, {"frequency_cm-1": 116, "symmetry": "Au (∥ b)", "relative_intensity": 0, "raman_active": false, "kinetic_energy": "O 67%, V 17%"}, {"frequency_cm-1": 120, "symmetry": "Bu (⊥ b)", "relative_intensity": 0, "raman_active": false, "kinetic_energy": "O 61%, V 31%"}, {"frequency_cm-1": 124, "symmetry": "Bg", "relative_intensity": null, "raman_active": true, "kinetic_energy": "O 88%"}, {"frequency_cm-1": 148, "symmetry": "Bg", "relative_intensity": null, "raman_active": true, "kinetic_energy": "O 70%, P 22%", "motion": "shifts H₂BP₂O₁₀ groups"}, {"frequency_cm-1": 149, "symmetry": "Bu (⊥ b)", "relative_intensity": 0, "raman_active": false, "kinetic_energy": "O 49%, V 36%"}, {"frequency_cm-1": 163, "symmetry": "Ag", "relative_intensity": null, "raman_active": true, "kinetic_energy": "O 75%, P 22%", "motion": "turns H₂BP₂O₁₀ groups"}, {"frequency_cm-1": 168, "symmetry": "Bu (⊥ b)", "relative_intensity": 0, "raman_active": false, "kinetic_energy": "O 67%, V 22%"}, {"frequency_cm-1": 185, "symmetry": "Bu (⊥ b)", "relative_intensity": 0, "raman_active": false, "kinetic_energy": "O 61%, V 32%"}, {"frequency_cm-1": 188, "symmetry": "Ag", "relative_intensity": null, "raman_active": true, "kinetic_energy": "O 87%", "motion": "bends H₂BP₂O₁₀ groups"}, {"frequency_cm-1": 190, "symmetry": "Bu (⊥ b)", "relative_intensity": 0, "raman_active": false, "kinetic_energy": "O 87%", "motion": "bends H₂BP₂O₁₀ groups"}, {"frequency_cm-1": 194, "symmetry": "Bg", "relative_intensity": null, "raman_active": true, "kinetic_energy": "O 79%"}, {"frequency_cm-1": 199, "symmetry": "Bg", "relative_intensity": null, "raman_active": true, "kinetic_energy": "O 84%"}, {"frequency_cm-1": 204, "symmetry": "Au (∥ b)", "relative_intensity": 0, "raman_active": false, "kinetic_energy": "O 73%", "motion": "bends H₂BP₂O₁₀ groups"}, {"frequency_cm-1": 209, "symmetry": "Ag", "relative_intensity": null, "raman_active": true, "kinetic_energy": "O 91%", "motion": "bends H₂BP₂O₁₀ groups"}, {"frequency_cm-1": 210, "symmetry": "Au (∥ b)", "relative_intensity": 0, "raman_active": false, "kinetic_energy": "O 82%"}, {"frequency_cm-1": 224, "symmetry": "Ag", "relative_intensity": null, "raman_active": true, "kinetic_energy": "O 87%"}, {"frequency_cm-1": 230, "symmetry": "Au (∥ b)", "relative_intensity": 0, "raman_active": false, "kinetic_energy": "O 62%, V 18%", "motion": "bends H₂BP₂O₁₀ groups"}, {"frequency_cm-1": 237, "symmetry": "Au (∥ b)", "relative_intensity": 2, "raman_active": false, "kinetic_energy": "O 63%, V 24%", "motion": "bends H₂BP₂O₁₀ groups"}, {"frequency_cm-1": 237, "symmetry": "Bg", "relative_intensity": null, "raman_active": true, "kinetic_energy": "O 85%"}, {"frequency_cm-1": 250, "symmetry": "Bu (⊥ b)", "relative_intensity": 1, "raman_active": false, "kinetic_energy": "O 62%, V 32%"}, {"frequency_cm-1": 255, "symmetry": "Bu (⊥ b)", "relative_intensity": 0, "raman_active": false, "kinetic_energy": "O 65%, V 26%"}, {"frequency_cm-1": 258, "symmetry": "Ag", "relative_intensity": null, "raman_active": true, "kinetic_energy": "O 82%"}, {"frequency_cm-1": 271, "symmetry": "Au (∥ b)", "relative_intensity": 0, "raman_active": false, "kinetic_energy": "V 55%, O 40%"}, {"frequency_cm-1": 276, "symmetry": "Bg", "relative_intensity": null, "raman_active": true, "kinetic_energy": "O 73%, P 19%"}, {"frequency_cm-1": 278, "symmetry": "Au (∥ b)", "relative_intensity": 4, "raman_active": false, "kinetic_energy": "V 52%, O 37%"}, {"frequency_cm-1": 280, "symmetry": "Bg", "relative_intensity": null, "raman_active": true, "kinetic_energy": "O 92%", "motion": "bends H₂BP₂O₁₀ groups"}, {"frequency_cm-1": 280, "symmetry": "Bu (⊥ b)", "relative_intensity": 9, "raman_active": false, "kinetic_energy": "O 58%, V 38%"}, {"frequency_cm-1": 295, "symmetry": "Ag", "relative_intensity": null, "raman_active": true, "kinetic_energy": "O 84%"}, {"frequency_cm-1": 330, "symmetry": "Bu (⊥ b)", "relative_intensity": 1, "raman_active": false, "kinetic_energy": "O 76%, V 18%", "motion": "bends H₂BP₂O₁₀ groups"}, {"frequency_cm-1": 339, "symmetry": "Au (∥ b)", "relative_intensity": 0, "raman_active": false, "kinetic_energy": "O 62%, V 32%"}, {"frequency_cm-1": 339, "symmetry": "Ag", "relative_intensity": null, "raman_active": true, "kinetic_energy": "O 79%, P 20%", "motion": "bends H₂BP₂O₁₀ groups"}, {"frequency_cm-1": 347, "symmetry": "Bu (⊥ b)", "relative_intensity": 15, "raman_active": false, "kinetic_energy": "O 49%, V 41%"}, {"frequency_cm-1": 350, "symmetry": "Au (∥ b)", "relative_intensity": 4, "raman_active": false, "kinetic_energy": "O 60%, V 27%", "motion": "bends H₂BP₂O₁₀ groups"}, {"frequency_cm-1": 350, "symmetry": "Ag", "relative_intensity": null, "raman_active": true, "kinetic_energy": "O 98%", "motion": "bends H₂BP₂O₁₀ groups"}, {"frequency_cm-1": 357, "symmetry": "Bg", "relative_intensity": null, "raman_active": true, "kinetic_energy": "H 60%, O 34%", "motion": "turns H₂O groups"}, {"frequency_cm-1": 376, "symmetry": "Bu (⊥ b)", "relative_intensity": 5, "raman_active": false, "kinetic_energy": "V 44%, O 42%"}, {"frequency_cm-1": 378, "symmetry": "Ag", "relative_intensity": null, "raman_active": true, "kinetic_energy": "O 88%", "motion": "bends H₂BP₂O₁₀ groups"}, {"frequency_cm-1": 379, "symmetry": "Au (∥ b)", "relative_intensity": 5, "raman_active": false, "kinetic_energy": "H 51%, O 31%", "motion": "turns H₂O groups"}, {"frequency_cm-1": 389, "symmetry": "Bg", "relative_intensity": null, "raman_active": true, "kinetic_energy": "O 85%", "motion": "bends H₂BP₂O₁₀ groups"}, {"frequency_cm-1": 400, "symmetry": "Bu (⊥ b)", "relative_intensity": 4, "raman_active": false, "kinetic_energy": "O 62%, V 25%", "motion": "bends H₂BP₂O₁₀ groups"}, {"frequency_cm-1": 405, "symmetry": "Ag", "relative_intensity": null, "raman_active": true, "kinetic_energy": "O 87%"}, {"frequency_cm-1": 409, "symmetry": "Au (∥ b)", "relative_intensity": 4, "raman_active": false, "kinetic_energy": "V 47%, O 40%"}, {"frequency_cm-1": 412, "symmetry": "Bu (⊥ b)", "relative_intensity": 2, "raman_active": false, "kinetic_energy": "O 74%, V 20%", "motion": "bends H₂BP₂O₁₀ groups"}, {"frequency_cm-1": 439, "symmetry": "Au (∥ b)", "relative_intensity": 0, "raman_active": false, "kinetic_energy": "O 89%", "motion": "bends H₂BP₂O₁₀ groups"}, {"frequency_cm-1": 440, "symmetry": "Bg", "relative_intensity": null, "raman_active": true, "kinetic_energy": "O 83%", "motion": "bends H₂BP₂O₁₀ groups"}, {"frequency_cm-1": 446, "symmetry": "Ag", "relative_intensity": null, "raman_active": true, "kinetic_energy": "O 96%", "motion": "bends H₂BP₂O₁₀ groups"}, {"frequency_cm-1": 454, "symmetry": "Bu (⊥ b)", "relative_intensity": 0, "raman_active": false, "kinetic_energy": "O 52%, V 41%", "motion": "stretches V–O"}, {"frequency_cm-1": 478, "symmetry": "Au (∥ b)", "relative_intensity": 2, "raman_active": false, "kinetic_energy": "O 71%", "motion": "bends H₂BP₂O₁₀ groups"}, {"frequency_cm-1": 520, "symmetry": "Bg", "relative_intensity": null, "raman_active": true, "kinetic_energy": "O 76%", "motion": "bends H₂BP₂O₁₀ groups"}, {"frequency_cm-1": 521, "symmetry": "Bg", "relative_intensity": null, "raman_active": true, "kinetic_energy": "O 72%, P 25%", "motion": "bends H₂BP₂O₁₀ groups"}, {"frequency_cm-1": 533, "symmetry": "Au (∥ b)", "relative_intensity": 0, "raman_active": false, "kinetic_energy": "O 81%", "motion": "bends H₂BP₂O₁₀ groups"}, {"frequency_cm-1": 536, "symmetry": "Ag", "relative_intensity": null, "raman_active": true, "kinetic_energy": "O 87%", "motion": "bends H₂BP₂O₁₀ groups"}, {"frequency_cm-1": 537, "symmetry": "Bu (⊥ b)", "relative_intensity": 8, "raman_active": false, "kinetic_energy": "O 75%", "motion": "bends H₂BP₂O₁₀ groups"}, {"frequency_cm-1": 550, "symmetry": "Bu (⊥ b)", "relative_intensity": 14, "raman_active": false, "kinetic_energy": "O 69%, P 16%", "motion": "bends H₂BP₂O₁₀ groups"}, {"frequency_cm-1": 565, "symmetry": "Bu (⊥ b)", "relative_intensity": 4, "raman_active": false, "kinetic_energy": "O 77%", "motion": "bends H₂BP₂O₁₀ groups"}, {"frequency_cm-1": 565, "symmetry": "Bg", "relative_intensity": null, "raman_active": true, "kinetic_energy": "O 82%", "motion": "bends H₂BP₂O₁₀ groups"}, {"frequency_cm-1": 572, "symmetry": "Ag", "relative_intensity": null, "raman_active": true, "kinetic_energy": "O 69%, P 30%", "motion": "bends H₂BP₂O₁₀ groups"}, {"frequency_cm-1": 582, "symmetry": "Au (∥ b)", "relative_intensity": 0, "raman_active": false, "kinetic_energy": "O 68%, P 20%", "motion": "bends H₂BP₂O₁₀ groups"}, {"frequency_cm-1": 591, "symmetry": "Ag", "relative_intensity": null, "raman_active": true, "kinetic_energy": "O 63%, P 30%", "motion": "bends H₂BP₂O₁₀ groups"}, {"frequency_cm-1": 598, "symmetry": "Bg", "relative_intensity": null, "raman_active": true, "kinetic_energy": "O 79%, P 17%", "motion": "bends H₂BP₂O₁₀ groups"}, {"frequency_cm-1": 611, "symmetry": "Au (∥ b)", "relative_intensity": 4, "raman_active": false, "kinetic_energy": "O 71%, P 20%", "motion": "bends H₂BP₂O₁₀ groups"}, {"frequency_cm-1": 618, "symmetry": "Bu (⊥ b)", "relative_intensity": 4, "raman_active": false, "kinetic_energy": "O 73%, P 17%", "motion": "bends H₂BP₂O₁₀ groups"}, {"frequency_cm-1": 626, "symmetry": "Ag", "relative_intensity": null, "raman_active": true, "kinetic_energy": "O 82%", "motion": "bends H₂BP₂O₁₀ groups"}, {"frequency_cm-1": 629, "symmetry": "Bg", "relative_intensity": null, "raman_active": true, "kinetic_energy": "O 84%", "motion": "bends H₂BP₂O₁₀ groups"}, {"frequency_cm-1": 644, "symmetry": "Au (∥ b)", "relative_intensity": 0, "raman_active": false, "kinetic_energy": "O 65%, P 21%", "motion": "bends H₂BP₂O₁₀ groups"}, {"frequency_cm-1": 658, "symmetry": "Bu (⊥ b)", "relative_intensity": 2, "raman_active": false, "kinetic_energy": "O 79%", "motion": "bends H₂BP₂O₁₀ groups"}, {"frequency_cm-1": 736, "symmetry": "Au (∥ b)", "relative_intensity": 0, "raman_active": false, "kinetic_energy": "O 85%"}, {"frequency_cm-1": 736, "symmetry": "Bg", "relative_intensity": null, "raman_active": true, "kinetic_energy": "H 92%", "motion": "turns H₂O groups"}, {"frequency_cm-1": 747, "symmetry": "Ag", "relative_intensity": null, "raman_active": true, "kinetic_energy": "O 87%"}, {"frequency_cm-1": 799, "symmetry": "Au (∥ b)", "relative_intensity": 0, "raman_active": false, "kinetic_energy": "H 93%", "motion": "turns H₂O groups"}, {"frequency_cm-1": 815, "symmetry": "Bu (⊥ b)", "relative_intensity": 15, "raman_active": false, "kinetic_energy": "H 85%", "motion": "turns H₂O groups"}, {"frequency_cm-1": 862, "symmetry": "Bu (⊥ b)", "relative_intensity": 7, "raman_active": false, "kinetic_energy": "H 37%, O 28%, B 26%"}, {"frequency_cm-1": 871, "symmetry": "Bg", "relative_intensity": null, "raman_active": true, "kinetic_energy": "H 35%, B 30%, O 26%"}, {"frequency_cm-1": 887, "symmetry": "Bg", "relative_intensity": null, "raman_active": true, "kinetic_energy": "H 49%, O 21%, B 20%", "motion": "bends H₂BP₂O₁₀ groups"}, {"frequency_cm-1": 888, "symmetry": "Bu (⊥ b)", "relative_intensity": 11, "raman_active": false, "kinetic_energy": "B 38%, H 31%, O 20%"}, {"frequency_cm-1": 907, "symmetry": "Ag", "relative_intensity": null, "raman_active": true, "kinetic_energy": "H 81%", "motion": "turns H₂O groups"}, {"frequency_cm-1": 925, "symmetry": "Ag", "relative_intensity": null, "raman_active": true, "kinetic_energy": "O 47%, B 37%"}, {"frequency_cm-1": 929, "symmetry": "Bu (⊥ b)", "relative_intensity": 47, "raman_active": false, "kinetic_energy": "O 42%, B 33%"}, {"frequency_cm-1": 935, "symmetry": "Bg", "relative_intensity": null, "raman_active": true, "kinetic_energy": "B 47%, O 36%", "motion": "stretches B–O antisymmetrically"}, {"frequency_cm-1": 939, "symmetry": "Bg", "relative_intensity": null, "raman_active": true, "kinetic_energy": "O 55%, B 23%, P 16%"}, {"frequency_cm-1": 947, "symmetry": "Au (∥ b)", "relative_intensity": 19, "raman_active": false, "kinetic_energy": "O 49%, B 48%"}, {"frequency_cm-1": 948, "symmetry": "Bu (⊥ b)", "relative_intensity": 22, "raman_active": false, "kinetic_energy": "O 45%, B 26%, H 22%"}, {"frequency_cm-1": 975, "symmetry": "Ag", "relative_intensity": null, "raman_active": true, "kinetic_energy": "H 85%", "motion": "bends H₂BP₂O₁₀ groups"}, {"frequency_cm-1": 981, "symmetry": "Au (∥ b)", "relative_intensity": 0, "raman_active": false, "kinetic_energy": "H 74%, O 16%", "motion": "bends H₂BP₂O₁₀ groups"}, {"frequency_cm-1": 1031, "symmetry": "Au (∥ b)", "relative_intensity": 74, "raman_active": false, "kinetic_energy": "O 59%, P 39%", "motion": "stretches P–O antisymmetrically"}, {"frequency_cm-1": 1039, "symmetry": "Ag", "relative_intensity": null, "raman_active": true, "kinetic_energy": "O 87%", "motion": "stretches P–O"}, {"frequency_cm-1": 1044, "symmetry": "Bu (⊥ b)", "relative_intensity": 5, "raman_active": false, "kinetic_energy": "O 59%, P 40%", "motion": "stretches P–O antisymmetrically"}, {"frequency_cm-1": 1049, "symmetry": "Bg", "relative_intensity": null, "raman_active": true, "kinetic_energy": "O 59%, P 40%", "motion": "stretches P–O antisymmetrically"}, {"frequency_cm-1": 1055, "symmetry": "Bu (⊥ b)", "relative_intensity": 69, "raman_active": false, "kinetic_energy": "O 57%, P 41%", "motion": "stretches P–O antisymmetrically"}, {"frequency_cm-1": 1059, "symmetry": "Bg", "relative_intensity": null, "raman_active": true, "kinetic_energy": "O 64%, B 20%", "motion": "stretches P–O"}, {"frequency_cm-1": 1059, "symmetry": "Au (∥ b)", "relative_intensity": 1, "raman_active": false, "kinetic_energy": "O 71%, B 20%"}, {"frequency_cm-1": 1063, "symmetry": "Ag", "relative_intensity": null, "raman_active": true, "kinetic_energy": "O 60%, P 35%", "motion": "stretches P–O antisymmetrically"}, {"frequency_cm-1": 1064, "symmetry": "Au (∥ b)", "relative_intensity": 2, "raman_active": false, "kinetic_energy": "O 55%, P 35%", "motion": "stretches P–O antisymmetrically"}, {"frequency_cm-1": 1074, "symmetry": "Bu (⊥ b)", "relative_intensity": 0, "raman_active": false, "kinetic_energy": "O 64%, B 24%", "motion": "stretches P–O symmetrically"}, {"frequency_cm-1": 1078, "symmetry": "Au (∥ b)", "relative_intensity": 9, "raman_active": false, "kinetic_energy": "O 64%, P 28%", "motion": "stretches P–O"}, {"frequency_cm-1": 1089, "symmetry": "Bg", "relative_intensity": null, "raman_active": true, "kinetic_energy": "O 61%, P 32%", "motion": "stretches P–O antisymmetrically"}, {"frequency_cm-1": 1108, "symmetry": "Ag", "relative_intensity": null, "raman_active": true, "kinetic_energy": "O 59%, P 24%", "motion": "stretches P–O symmetrically"}, {"frequency_cm-1": 1189, "symmetry": "Ag", "relative_intensity": null, "raman_active": true, "kinetic_energy": "O 58%, P 37%", "motion": "stretches P–O antisymmetrically"}, {"frequency_cm-1": 1360, "symmetry": "Bu (⊥ b)", "relative_intensity": 11, "raman_active": false, "kinetic_energy": "H 85%", "motion": "bends H₂BP₂O₁₀ groups"}, {"frequency_cm-1": 1368, "symmetry": "Bg", "relative_intensity": null, "raman_active": true, "kinetic_energy": "H 83%", "motion": "bends H₂BP₂O₁₀ groups"}, {"frequency_cm-1": 1382, "symmetry": "Ag", "relative_intensity": null, "raman_active": true, "kinetic_energy": "H 90%", "motion": "bends H₂BP₂O₁₀ groups"}, {"frequency_cm-1": 1386, "symmetry": "Au (∥ b)", "relative_intensity": 0, "raman_active": false, "kinetic_energy": "H 90%", "motion": "bends H₂BP₂O₁₀ groups"}, {"frequency_cm-1": 1619, "symmetry": "Ag", "relative_intensity": null, "raman_active": true, "kinetic_energy": "H 91%", "motion": "bends H₂O groups"}, {"frequency_cm-1": 1621, "symmetry": "Bu (⊥ b)", "relative_intensity": 14, "raman_active": false, "kinetic_energy": "H 91%", "motion": "bends H₂O groups"}, {"frequency_cm-1": 3001, "symmetry": "Bu (⊥ b)", "relative_intensity": 100, "raman_active": false, "kinetic_energy": "H 93%", "motion": "stretches O–H"}, {"frequency_cm-1": 3013, "symmetry": "Ag", "relative_intensity": null, "raman_active": true, "kinetic_energy": "H 93%", "motion": "stretches O–H"}, {"frequency_cm-1": 3042, "symmetry": "Au (∥ b)", "relative_intensity": 39, "raman_active": false, "kinetic_energy": "H 93%", "motion": "stretches O–H"}, {"frequency_cm-1": 3057, "symmetry": "Bg", "relative_intensity": null, "raman_active": true, "kinetic_energy": "H 93%", "motion": "stretches O–H"}, {"frequency_cm-1": 3493, "symmetry": "Bu (⊥ b)", "relative_intensity": 31, "raman_active": false, "kinetic_energy": "H 96%", "motion": "stretches O–H symmetrically"}, {"frequency_cm-1": 3496, "symmetry": "Ag", "relative_intensity": null, "raman_active": true, "kinetic_energy": "H 96%", "motion": "stretches O–H symmetrically"}, {"frequency_cm-1": 3499, "symmetry": "Bg", "relative_intensity": null, "raman_active": true, "kinetic_energy": "H 93%", "motion": "stretches O–H antisymmetrically"}, {"frequency_cm-1": 3506, "symmetry": "Au (∥ b)", "relative_intensity": 19, "raman_active": false, "kinetic_energy": "H 93%", "motion": "stretches O–H antisymmetrically"}]}, "ground_state": {"method": "r²SCAN+U", "program": "dft", "energy_above_hull_meV_per_atom": 0, "magnetic_order": "ferromagnetic", "kind_of_order_is_decided_in_this_method": false}, "notes_on_the_results": {"notes": ["The Born charges, as means over directions and each element's atoms, are 1.38 for Cs, 3.63 for V, 0.67 for H, 2.63 for B, 3.92 for P and −1.75 for O. A line's dipole needn't follow from the mean Born charges, since their principal values run from 2.57 to 4.69 for V, from 0.26 to 1.60 for H and from −3.61 to −0.85 for O.", "A proton lies in a short hydrogen bond, which harmonic vibrations describe poorly.", "The remaining notes are on the crystal's structure and ground state.", "The magnetic order is undecided, since the lowest states are too close to rank with confidence.", "The gap depends on the order: in r²SCAN+U and on the same k-points, another state, with opposed spins and no net moment, has a gap that is 0.14 eV wider."]}, "run_times": {"this_property": ["r²SCAN+U finite-difference Γ-point phonons with their ground state (40 atoms, 63 k-points, spin-polarised): 30 min on 16 vCPUs (AMD EPYC).", "r²SCAN+U single point with Berry-phase polarisation, 63 runs (40 atoms, 256 k-points, spin-polarised): 50 s to 11 min each on 16 vCPUs, summing to 5.3 h.", "HSE06 single point (40 atoms, 20 k-points, spin-polarised): 13 min on 16 vCPUs (Intel Xeon).", "HSE06 DFPT permittivity and Born charges with their ground state (40 atoms, 20 k-points, further k-points of its own for the field's response, spin-polarised): 11 min on 32 vCPUs (Intel Xeon).", "Together these used 103 vCPU-hours."]}}